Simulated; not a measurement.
{"formula": "HfZr2NiAu2Al3", "space_group": "Amm2", "property": "optical response and colour of a metal", "method": {"name": "r²SCAN", "program": "dft", "known_error": "In our tests on 21 metals, its reflectance near 633 nm missed the measured one by 4 percentage points in the median, but by 19 to 28 in copper, TiN and AuAl₂, and in an earlier test by 38 in VN."}, "notes": ["The spectrum is that of independent particles, without local fields or spin–orbit coupling. The free electrons' damping isn't calculated, but taken as 0.1 eV. The transitions between bands are smeared by 0.1 eV, and their lifetimes, which would smooth peaks and dips, are left out.", "A reflectance is a flat surface's at normal incidence, and the colour is that of its mirror reflection in daylight. They and ε are means over polarisations. The film is free-standing and has that mean ε, and the sunlight is AM1.5G. The sphere is far smaller than the wavelength, and a value for a range is a mean over photon energy. The dip is the lowest clear local minimum from 390 to 750 nm, and its place is only rough.", "r²SCAN puts the filled d bands of Au too high, so any transitions from them begin too low, in a true metal by some tenths of an eV.", "The lowest plasmon is taken as the first energy at which ε₁ rises through zero with an ε₂ under 2, or under 5 if that zero is sharp. The strongest peak of energy loss can lie far higher. Over 8 eV ε₁ often grazes zero, so the plasmon can be many eV wide, and another zero could have counted. Its energy hasn't been tested against measurement."], "values": {"unscreened_plasma_energy_of_free_electrons_eV": 2.36, "least_unscreened_plasma_energy_over_polarisations_eV": 1.55, "polarisation_of_plasmon_and_onset": "along a", "lowest_plasmon_eV": 15.8, "interband_onset_eV": null, "reflectance_percent": {"450 nm": 50, "550 nm": 54, "633 nm": 54, "650 nm": 53}, "permittivity_at_633_nm": {"ε1": 3.9, "ε2": 23}, "dip_in_reflectance": {"wavelength_nm": 520, "reflectance_percent": 49}, "interband_ε2": {"0.5 eV": 37, "0.75 eV": 49, "1 eV": 48, "1.25 eV": 35, "1.5 eV": 24, "2 eV": 23, "3 eV": 14, "5 eV": 8.5}, "colour_CIELAB": {"L*": 78, "a*": 1, "b*": 2, "C*": 3}, "sunlight_absorbed_by_an_opaque_piece_percent": 44, "daylight_through_a_10_nm_film_percent": 22, "width_of_hyperbolic_range_eV": 0.0, "absorption_of_a_small_sphere_in_water_um2_per_um3": {"400 to 700 nm": 14, "700 to 1350 nm": 4.8}, "mean_interband_ε2_from_800_to_2500_nm": 40}, "structure": {"cell": {"a": 4.029, "b": 11.584, "c": 6.756}, "sites": [["Hf", "2a", 0, 0, 0], ["Zr", "4d", 0, 0.2004, 0.4016], ["Ni", "2a", 0, 0, 0.6068], ["Au", "4e", 0.5, 0.1646, 0.1008], ["Al", "2b", 0.5, 0, 0.3669], ["Al", "4e", 0.5, 0.1187, 0.7199]], "relaxed_in": "r²SCAN", "starting_structure": "a calculated one from the Open Quantum Materials Database"}, "ground_state": {"method": "r²SCAN", "program": "dft", "energy_above_hull_meV_per_atom": 0, "magnetic_order": "none"}, "notes_on_the_results": {"notes": ["The free electrons' plasma energy is 2.36 eV (3.3 along a, 1.5 along b and 1.8 along c). The plasmon is given for light polarised along a, where the crystal conducts best. That polarisation's ε₁ first rises through zero at 0.46 eV, but with an ε₂ of 33 that is too damped to count as a plasmon. The lowest zero that is sharp, or has little loss, is the plasmon at 15.80 eV.", "Up to 8 eV, the mean ε₂ of the transitions between bands has local peaks of 53 at 0.9 eV and 11 at 4.7 eV. For light polarised along a, the ε₂ of the transitions between bands is already over 1 at 0.3 eV, the lowest energy that is looked at, so no onset is given. A clear window, in which it stays under 1 just above the plasmon, is looked for only where the plasmon lies under 5 eV.", "At 633 nm, depending on the polarisation, it reflects 51% along a, 55% along b and 54% along c, a contrast of 4 points.", "Between 0.5 and 5 eV, a small sphere of it in water absorbs with its most prominent peak at 3.84 eV, where its cross-section for each volume is 45 μm² per μm³ and ε is −2.2 + 7.6i for the polarisation that absorbs most. By 5 eV that cross-section has risen further, to 57. The sphere's plasmon needs ε₁ near −3.5 and a small ε₂.", "From 2.74 eV to 4.02 eV, ε₁ is negative for one polarisation and positive for another, and that is the widest of several such stretches. But to count as hyperbolic it has to be larger in size than ε₂ in both, and no such range is 0.05 eV wide. Within that stretch it comes nearest at 3.48 eV, where ε is 2.8 + 12i along a, −2.6 + 13i along b and −2.9 + 13i along c."]}, "run_times": {"this_property": ["r²SCAN single point with independent-particle optics (9 atoms, 384 k-points, 67 empty bands, k·p interpolation between the k-points): 18 min on 4 vCPUs (AMD EPYC)."]}}